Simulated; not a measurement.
{"formula": "Zn3MnS4", "space_group": "P-43m", "property": "orbital make-up of the electronic states", "method": {"name": "r²SCAN, with Löwdin's projections of the states", "program": "our DFT code", "known_error": "In our tests on 61 crystals, our DFT code and VASP agreed within 0.05 eV on a centre and 1 point on a share nine times in ten, but another choice of orbitals often changes a share by 10 to 60% of itself, and typically moves a centre by 0.1 eV, or by 0.3 for an early metal's d and 0.7 for a metal's p."}, "notes": ["Our DFT code projects the states on free atoms' orbitals, made orthogonal by Löwdin's method, and our own script averages over energy, so counts and shares are approximate.", "A shell's centre is the mean energy of the middle 80% of its filled states, over all its element's atoms, and its marks are the means around their 10% and 90% points. Its count includes its share of the bonds, so a formally empty shell has one too.", "In our tests against measurement (in arXiv:1505.05245 and arXiv:2007.11150), r²SCAN put the d states of Zn and Cd 1.6 to 3.2 eV too high.", "Energies are from the valence-band top, and states are counted down to −12 eV, or −17 for Zn 3d and S 3p. A shell may have gaps between its marks, so its centre is a mean and needn't be a level. Weight in a distant band can pull a mark far out, and the centre too.", "The shares of the highest filled and the lowest empty state are means over any states that are degenerate with them. Those within 0.3 eV can differ, since a flatter band nearby can outweigh that state.", "The remaining notes are on the crystal's structure and ground state.", "r²SCAN can choose the wrong magnetic order, or give one to a crystal that really has none."], "caution": "Some of these results are doubtful; see the notes after them.", "values": {"filled_shells": {"Zn 3d": {"electrons_per_atom": 10.0, "centre_eV": -6.48, "lower_mark_eV": -6.8, "upper_mark_eV": -5.6}, "Mn 3d": {"electrons_per_atom": 5.3, "centre_eV": -2.38, "lower_mark_eV": -3.9, "upper_mark_eV": -0.6}, "S 3p": {"electrons_per_atom": 5.2, "centre_eV": -2.93, "lower_mark_eV": -5.7, "upper_mark_eV": -1.0}}, "shares_within_0.3_eV_of_the_valence_band_top_percent": {"S 3p": 66, "Mn 3d": 26, "Zn 3d": 4, "the rest": 4}, "shares_within_0.3_eV_of_the_conduction_band_bottom_percent": {"Mn 3d": 52, "S 3p": 3, "the rest": 45}, "shares_of_the_highest_filled_state_percent": {"S 3p": 69, "Mn 3d": 24, "Zn 3d": 4, "the rest": 3}, "shares_of_the_lowest_empty_state_percent": {"S 3p": 2, "the rest": 98}}, "structure": {"cell": {"a": 5.44}, "sites": [["Zn", "3c", 0, 0.5, 0.5], ["Mn", "1a", 0, 0, 0], ["S", "4e", 0.2546, 0.2546, 0.2546]], "relaxed_in": "r²SCAN", "starting_structure": "a calculated one from the Alexandria database"}, "ground_state": {"method": "r²SCAN", "program": "our DFT code", "energy_above_hull_meV_per_atom": 17, "magnetic_order": "antiferromagnetic"}, "notes_on_the_results": {"notes": ["The rest of the states lies in shells that aren't named, such as most elements' outer s, or in no orbital, as between the atoms. At the conduction-band bottom it is so large that the named shells are a poor description. Most metals' empty p shells aren't projected on, so their neighbours' counts and shares take in part of that weight.", "The remaining notes are on the crystal's structure and ground state.", "Another structure of this formula, one from the Materials Project in space group P3m1, lies 6 meV per atom below the crystal.", "Without a U, the gap in r²SCAN of a compound with moments on an open d shell can be several times too narrow."]}, "run_times": {"this_property": ["Our DFT code, r²SCAN single point with density of states (16 atoms, 80 k-points, 640-point k-mesh for the density of states, spin-polarised): 41 s on 16 vCPUs (AMD EPYC)."]}}